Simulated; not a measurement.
{"formula": "VZn", "space_group": "Cmme", "property": "optical response and colour of a metal", "method": {"name": "r²SCAN", "program": "dft", "known_error": "In our tests on 21 metals, its reflectance near 633 nm missed the measured one by 4 percentage points in the median, but by 19 to 28 in copper, TiN and AuAl₂, and in an earlier test by 38 in VN."}, "notes": ["The spectrum is that of independent particles, without local fields or spin–orbit coupling. The free electrons' damping isn't calculated, but taken as 0.1 eV. The transitions between bands are smeared by 0.1 eV, and their lifetimes, which would smooth peaks and dips, are left out.", "A reflectance is a flat surface's at normal incidence, and the colour is that of its mirror reflection in daylight. They and ε are means over polarisations. The film is free-standing and has that mean ε, and the sunlight is AM1.5G. The sphere is far smaller than the wavelength, and a value for a range is a mean over photon energy. The dip is the lowest clear local minimum from 390 to 750 nm, and its place is only rough.", "The lowest plasmon is taken as the first energy at which ε₁ rises through zero with an ε₂ under 2, or under 5 if that zero is sharp. The strongest peak of energy loss can lie far higher. Over 8 eV ε₁ often grazes zero, so the plasmon can be many eV wide, and another zero could have counted. Its energy hasn't been tested against measurement."], "structure": {"cell": {"a": 3.181, "b": 4.032, "c": 8.411}, "sites": [["V", "4g", 0, 0.25, 0.1203], ["Zn", "4g", 0, 0.25, 0.6266]], "relaxed_in": "r²SCAN", "starting_structure": "a calculated one from the Alexandria database"}, "values": {"unscreened_plasma_energy_of_free_electrons_eV": 4.77, "least_unscreened_plasma_energy_over_polarisations_eV": 3.69, "polarisation_of_plasmon_and_onset": "along a", "lowest_plasmon_eV": 15.52, "interband_onset_eV": null, "reflectance_percent": {"450 nm": 57, "550 nm": 56, "633 nm": 53, "650 nm": 53}, "permittivity_at_633_nm": {"ε1": 5.9, "ε2": 23}, "dip_in_reflectance": {"wavelength_nm": 600, "reflectance_percent": 52}, "interband_ε2": {"0.5 eV": 64, "0.75 eV": 51, "1 eV": 26, "1.25 eV": 24, "1.5 eV": 34, "2 eV": 23, "3 eV": 27, "5 eV": 7.6}, "colour_CIELAB": {"L*": 79, "a*": -2, "b*": -2, "C*": 3}, "sunlight_absorbed_by_an_opaque_piece_percent": 40, "daylight_through_a_10_nm_film_percent": 16, "width_of_hyperbolic_range_eV": 0.0, "absorption_of_a_small_sphere_in_water_um2_per_um3": {"400 to 700 nm": 9.1, "700 to 1350 nm": 4.8}, "mean_interband_ε2_from_800_to_2500_nm": 38}, "ground_state": {"method": "r²SCAN", "program": "dft", "energy_above_hull_meV_per_atom": 42, "magnetic_order": "none"}, "notes_on_the_results": {"notes": ["The free electrons' plasma energy is 4.77 eV (5.6 along a, 4.8 along b and 3.7 along c). The plasmon is given for light polarised along a, where the crystal conducts best. That polarisation's ε₁ first rises through zero at 1.19 eV, but with an ε₂ of 17 that is too damped to count as a plasmon. The lowest zero that is sharp, or has little loss, is the plasmon at 15.52 eV.", "Up to 8 eV, the mean ε₂ of the transitions between bands has local peaks of 68 at 0.6 eV, 34 at 1.5 eV and 7.7 at 6.0 eV. For light polarised along a, the ε₂ of the transitions between bands is already over 1 at 0.3 eV, the lowest energy that is looked at, so no onset is given. A clear window, in which it stays under 1 just above the plasmon, is looked for only where the plasmon lies under 5 eV.", "At 633 nm, depending on the polarisation, it reflects 50% along a, 54% along b and 54% along c, a contrast of 4 points.", "Between 0.5 and 5 eV, a small sphere of it in water absorbs with its most prominent peak at 1.16 eV, where its cross-section for each volume is 5.2 μm² per μm³ and ε is −2.7 + 16i for the polarisation that absorbs most. By 5 eV that cross-section has risen further, to 59. The sphere's plasmon needs ε₁ near −3.5 and a small ε₂.", "From 2.33 eV to 3.18 eV, ε₁ is negative for one polarisation and positive for another, and that is the widest of several such stretches. But to count as hyperbolic it has to be larger in size than ε₂ in both, and no such range is 0.05 eV wide. Within that stretch it comes nearest at 2.88 eV, where ε is 3.0 + 29i along a, 5.2 + 30i along b and −3.7 + 22i along c."]}, "run_times": {"this_property": ["r²SCAN single point with independent-particle optics (4 atoms, 1,176 k-points, 588-point k-mesh for the optics, 54 bands, k·p interpolation between the k-points): 70 s on 4 vCPUs (AMD EPYC)."]}}